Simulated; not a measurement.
{"formula": "Ce2Fe2O3S2", "space_group": "I4/mmm", "property": "phonon spectrum", "method": {"name": "harmonic phonons by finite displacements in r²SCAN", "program": "The DFT code for the forces and phonopy 4.13 for the interpolation, with our own scripts for the force constants and sums"}, "notes": ["The force constants are from frozen waves at 5 distinct wavevectors, on a superlattice that is at least 7 Å across.", "Its magnetic state has less symmetry than its space group, as has any distortion that comes with it, which can split modes, and where it makes two kinds of one named point, the softer is listed.", "The electrons are smeared by 0.15 eV, which weakens any anomaly that comes from the Fermi surface.", "The zone's boundary is listed only where a wave doubles the cell.", "The forces are those of its calculated ferrimagnetic order at 0 K.", "The k-points can move a metal's low modes far: in our tests a denser mesh raised one by half in one metal, and made a large imaginary one real in another.", "The dispersion's lines are in the reciprocal axes of the conventional cell, and run from Γ up to the wave that doubles the primitive cell. A point with * is interpolated, which is least sure for the lowest branches, and can make a real mode imaginary. On a superlattice under 10 Å across, a low mode with * can be off by half or more, as one was in our test of HfVGe. The moments make some equivalent directions unlike. Each line is only one of those, and its indices don't say which.", "r²SCAN can invent an imaginary mode in a magnetic metal: in our test it gave a stable ferromagnet (hcp Co) a large one, in two programs.", "A negative frequency is an imaginary one.", "Wavevectors q are in the reciprocal axes of the conventional cell.", "The remaining notes are on the crystal's structure and ground state.", "r²SCAN leaves the 4f electron of trivalent Ce at the Fermi level, which can make an insulator a metal. A partly filled 4f shell has several states in r²SCAN, and a calculation can end in one that is up to 0.1 eV per atom above the lowest.", "Without a U, r²SCAN can turn an insulating oxide or halide with moments into a metal.", "r²SCAN can give a metal moments that are too large, or that the real one lacks, and can choose the wrong order.", "r²SCAN puts the magnetic metals Cr, Fe and Co too low in energy beside many of their compounds, so this crystal's energy above the hull may be too high."], "caution": "Some of these results are doubtful; see the notes after them.", "structure": {"cell": {"a": 3.996, "c": 17.335}, "sites": [["Ce", "4e", 0, 0, 0.1792], ["Fe", "4c", 0, 0.5, 0], ["O", "2a", 0, 0, 0], ["O", "4d", 0, 0.5, 0.25], ["S", "4e", 0, 0, 0.4042]], "relaxed_in": "r²SCAN", "starting_structure": "a calculated one from the Materials Project"}, "values": {"has_imaginary_modes": null, "most_imaginary_frequency_cm-1": null, "most_imaginary_at": null, "highest_frequency_cm-1": null, "optical_frequencies_at_gamma_cm-1": null, "frequencies_at_zone_boundary_cm-1": null, "dispersion_cm-1": null, "density_of_states": null, "mean_frequency_cm-1": null, "zero_point_energy_meV_per_atom": null, "vibrational_entropy_J_per_K_mol_atoms": null, "isochoric_heat_capacity_J_per_K_mol_atoms": null}, "ground_state": {"method": "r²SCAN", "program": "dft", "energy_above_hull_meV_per_atom": 67, "magnetic_order": "ferrimagnetic"}, "notes_on_the_results": {"notes": ["Harmonic force constants are symmetric, but those from this crystal's frozen waves depart from that by up to 4.3 eV/Å², where under 0.01 is usual. So the waves' forces are unsound, perhaps because the electrons didn't keep one state as the atoms moved, and they don't show whether the crystal would distort. None of the spectrum's numbers counts as a value.", "The imaginary modes weren't calculated again with more k-points, although too few can make one where the bands are steep.", "There are imaginary modes at 5 of the 5 wavevectors that were calculated. The lowest calculated mode is 308i cm⁻¹ at q = (1/2, 1/2, 0). It has 87% of its kinetic energy on O and 12% on Fe, and moves the atoms mostly perpendicular to c. O moves furthest.", "The sums over the modes don't count as values, since they need every mode to be real. With every imaginary mode, which is 7.9% of all, taken as a real one of the same size, the sums over the zone give a mean frequency of 226 cm⁻¹, a zero-point energy of 42.1 meV per atom, and at 298 K an entropy of 28.9 and a heat capacity of 22.1 J/(K·mol of atoms).", "The remaining notes are on the crystal's structure and ground state.", "A distortion to a lower symmetry shifts atoms by up to 0.04 Å, which is averaged out in the structure that is given."], "on_the_method": {"known_error": "This calculation's forces are unsound, so the errors that the method had in our tests don't apply to it."}}, "run_times": {"this_property": ["r²SCAN single point, 77 runs (spin-polarised): from 75 s (9 atoms, 480 k-points) to 26 min (18 atoms, 240 k-points) on 16 vCPUs, summing to 17 h.", "r²SCAN single point (18 atoms, 240 k-points, spin-polarised): 14 min on 32 vCPUs (Intel Xeon).", "r²SCAN single point, with its SCF unconverged, 11 runs (18 atoms, 240 k-points, spin-polarised): 8.2 to 26 min each on 16 vCPUs, summing to 3.4 h.", "phonopy, phonon spectrum and thermal properties from given force constants (9 atoms): 2 s on 4 vCPUs (AMD EPYC).", "phonopy, phonon density of states from given force constants (9 atoms): 1 s on 4 vCPUs (AMD EPYC).", "phonopy, phonon dispersion from given force constants (9 atoms): 1 s on 4 vCPUs (AMD EPYC).", "Together these used 330 vCPU-hours."]}}